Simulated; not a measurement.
{"formula": "Ag2GaBO4", "space_group": "I-4", "property": "point defect", "of": {"defect": "Ag vacancy", "site": ["Ag", "2c", 0, 0.5, 0.25]}, "method": {"name": "r²SCAN supercell at one k-point, searched from several starting structures in PBEsol, corrected for its size, and set against HSE06's band edges", "program": "VASP 6.6.1, with our DFT code for the band edges and the permittivity, and pydefect 0.10.1 for the correction", "known_error": "This sort of defect wasn't checked systematically, but donors' levels deeper than 0.1 eV were 0.4 eV from measured ones on average, and anion vacancies' 0.6 eV; formation energies were 0.5 eV off for Schottky and Frenkel pairs, nearly all in halides, and a like calculation of neutral oxygen vacancies was 0.8 eV off."}, "notes": ["The remaining notes are on the crystal's structure and ground state.", "r²SCAN puts Cu's and Ag's filled d levels too high, so such a compound's gap is typically 0.8 to 1.5 eV too narrow, and can close."], "caution": "Some of these results are doubtful; see the notes after them.", "structure": {"cell": {"a": 4.894, "c": 7.507}, "sites": [["Ag", "2a", 0, 0, 0], ["Ag", "2c", 0, 0.5, 0.25], ["Ga", "2b", 0, 0, 0.5], ["B", "2d", 0, 0.5, 0.75], ["O", "8g", 0.1277, 0.2842, 0.6385]], "relaxed_in": "r²SCAN", "starting_structure": "a calculated one from the Alexandria database"}, "values": {"host_band_gap_eV": 2.07, "stable_charges": [0, -1], "transition_levels": [{"charges": "0/-1", "above_valence_band_eV": 1.07, "below_conduction_band_eV": 1.0}], "formation_energy_with_fermi_level_at_valence_band_top_eV": {"0": 0.47, "-1": 1.54}, "formation_energy_with_fermi_level_in_mid_gap_eV": 0.47, "growth_for_these_energies": {"chemical_potentials_from_elements_at_0_K_eV": {"Ag": -0.06}, "in_equilibrium_with": ["the phases into which the crystal would decompose, in its place", "solid Ag₃B₅O₉ from the Materials Project", "solid Ag₃O from the Materials Project", "solid AgBO₂ from the Materials Project"]}, "unpaired_electrons": {"0": 1, "-1": 0}}, "ground_state": {"method": "r²SCAN", "program": "our DFT code", "energy_above_hull_meV_per_atom": 77, "magnetic_order": "none"}, "notes_on_the_results": {"notes": ["Charges from +1 to −1 were calculated, in a supercell of 64 atoms whose images lie 9.8 Å apart. There, at one mean-value k-point, away from Γ, VASP relaxed eight defect structures with PBEsol, and then, with r²SCAN, the best at each charge that the defect held. A relaxation stops, often at its first step in the second functional, once it is predicted to gain under 4 meV more in the first or 8 meV in the second, and that gain is counted. One that runs out of steps may have up to 50 meV left. The size correction (after Kumagai and Oba) uses a static permittivity of 10.7 to 11.7 by axis. Of two sites it is on the one that is lowest at a charge of −1, by 0.34 eV in PBEsol. Its other charges were started only there, and on another site its levels may differ.", "Aligned by the mean electrostatic potential, HSE06's valence-band top lies 0.89 eV below r²SCAN's, and its conduction-band bottom 0.32 eV above r²SCAN's, whose gap is 0.87 eV with the supercell's settings. Unless it is said below, a deep level stays put while those edges move, so its depth changes by that edge's shift.", "At a charge of −1, its 4 nearest O (at first 2.44 Å away) move about 0.05 Å outwards. At a charge of 0, with one unpaired electron and 41% of the atoms' spin on four Ag, its 4 nearest O (at first 2.44 Å away) move about 0.05 Å outwards.", "By these energies the crystal can't form from O₂ at 1000 K and 1 bar (−1.10 eV for O), so, of the growths that its competing phases allow, the one that needs the least of that gas is taken, whether or not it is the best. These energies put the crystal 77 meV per atom above its competing phases of other formulas, so it is taken as level with them, which narrows the chemical potentials' range or fixes them.", "The following capture's numbers are only for information, and aren't settled, since its level may in truth be shallow. At a charge of −1 the defect can capture a hole from the valence-band top, which frees 1.07 eV. The atoms then move, by 3.6 amu^½ Å in mass-weighted distance, and give 0.22 eV to phonons, so the emission peaks at 0.85 eV. Of that relaxation, 0.19 eV is the correction for the cell's size, mostly for the ions' polarisation beyond it. The motion and its forces are only those within the cell. They relax too little within the cell for the phonons' energy to be told from noise, but by a classical estimate the band is 0.25 eV wide at half its height at 300 K. As it came, that energy is 53 meV, for a Huang–Rhys factor of 4.2, which is only for information. The two states' parabolas cross 0.80 eV up, which is the classical barrier to capture without light. Any error in HSE06's gap passes into these energies.", "With the Fermi level at the valence-band top, the formation energy is 1.57 eV at a charge of +1. By these runs that charge is never stable, and in a larger cell the defect may not keep it.", "With the Fermi level less than 0.53 eV below the conduction-band bottom its energy is below zero, so it would form until it had pushed the Fermi level back. No growth is in equilibrium with so unstable a crystal. Its own atoms' chemical potentials are on average 0.08 eV higher than those that are used, and one element's may be many times that, which would shift the formation energies, but not the levels.", "The depth of the level (0/−1) is nearly all the valence-band top's move to HSE06's and the size correction, so it may in truth be shallow."]}, "run_times": {"this_property": ["Our DFT code, r²SCAN single point (8 atoms, 5×5×5 k-mesh): 5 s on 4 vCPUs (Intel Xeon 6975P-C).", "Our DFT code, HSE06 single point with band energies (8 atoms, 6×6×6 k-mesh, bands at 2 k-points): 30 s on 16 vCPUs (AMD EPYC).", "Our DFT code, r²SCAN single point with band energies (8 atoms, 6×6×6 k-mesh, bands at 4 k-points): 11 s on 4 vCPUs (Intel Xeon Platinum 8175M).", "Our DFT code, r²SCAN DFPT Γ-point phonons, permittivity and Born charges with their ground state (8 atoms, 245 k-points, further k-points of its own for the field's response): 1.9 min on 4 vCPUs (Intel Xeon 6975P-C).", "pydefect, finite-size charge corrections, 11 runs: 2 to 3 s each on 4 vCPUs, summing to 27 s.", "Its runs, timed or not, include those on the perfect crystal, and any on an element, but not those behind its hull of competing phases."]}}